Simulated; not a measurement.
{"formula": "AgSbO3", "space_group": "Fd-3m", "property": "the gap in a hybrid whose exact exchange follows the crystal's screening at every distance", "method": {"name": "a range-separated dielectric-dependent hybrid, starting from the crystal as relaxed in r²SCAN", "program": "dft", "run_in": "DD-RSH-CAM with spin–orbit coupling", "in_general": "DD-RSH-CAM (Chen et al., 2018, Phys. Rev. Materials 2, 073803) has full exact exchange at short range, and at long range a share 1/ε∞, by r²SCAN. Elements beyond Ni bring spin–orbit coupling, except beside some lanthanides. Zero-point motion is omitted. On 37 semiconductors without O or Cu, at measured cells, its mean error was 0.16 eV, and plain HSE06's 0.22. Many oxides' gaps are 0.5 to 1 eV too wide. The DFT code gives the permittivity, the screening and the levels. Our own scripts fit the range, and find the band edges, taking levels between the k-mesh's points from a like hybrid of shorter range."}, "notes": ["The DFT code calculated the crystal as relaxed in r²SCAN, with no atom moved, and made its orbitals self-consistent in the dielectric-dependent hybrid DD-RSH-CAM. Here its share of exact exchange falls from 100% at short range to 23.6% at long range, and the rest is PBE's. The share is half way down when two electrons are 0.34 Å apart.", "The share at long range is the inverse of the electronic permittivity, which by perturbation theory in r²SCAN is 4.25."], "structure": {"origin_choice": 2, "cell": {"a": 10.285}, "sites": [["Ag", "16c", 0, 0, 0], ["Sb", "16d", 0.5, 0.5, 0.5], ["O", "48f", 0.4257, 0.125, 0.125]], "relaxed_in": "r²SCAN", "starting_structure": "a measured one from the Crystallography Open Database"}, "values": {"band_gap_by_DD-RSH-CAM_in_eV": 3.42, "excess_of_the_least_direct_gap_over_the_band_gap_by_DD-RSH-CAM_in_eV": 0, "electronic_permittivity_by_r²SCAN": 4.25, "inverse_range_of_the_screening_in_Å⁻¹": 1.4}, "notes_on_the_results": {"notes": ["The inverse range, μ = 1.40 Å⁻¹, is fitted to the screening, as calculated at 1138 wavevectors in the random-phase approximation on r²SCAN's bands.", "Band gap in DD-RSH-CAM, with spin–orbit coupling: 3.42 eV, direct, at Γ. Without the coupling the band gap is 3.50 eV, and indirect."]}, "run_times": {"this_calculation": ["r²SCAN DFPT permittivity and Born charges with their ground state (20 atoms, 5×5×5 k-mesh, further k-points of its own for the field's response): 56 s on 16 vCPUs (AMD EPYC).", "RPA@r²SCAN dielectric matrix at one q-point with its ground state (20 atoms, 4 k-points, 1,135 empty bands, 150 eV screening cutoff): 17 s on 16 vCPUs (AMD EPYC).", "DD-RSH-CAM single point (20 atoms, 4×4×4 k-mesh): 46 s on 16 vCPUs (AMD EPYC).", "DD-RSH-CAM's screened stand-in single point with band energies (20 atoms, 4×4×4 k-mesh, bands at 1 k-point): 64 s on 16 vCPUs (Intel Xeon).", "DD-RSH-CAM+SOC single point (20 atoms, 4×4×4 k-mesh): 6.0 min on 32 vCPUs (AMD EPYC).", "Together these used 4.0 vCPU-hours."]}}